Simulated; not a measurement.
{"formula": "RbPO3", "space_group": "Cmcm", "property": "relaxed structure and formation energy", "method": {"name": "r²SCAN", "program": "dft", "known_error": "On oxides and halides in our tests, it missed measured formation enthalpies by 0.07 eV per atom and volumes by 1% on average. Its competing phases and elements may have used any of our builds. Put on one zero, their energies agreed within 0.13 meV per atom in nine of ten, but about one magnetic run in fifty ended in another state."}, "notes": ["A learned potential took the relaxation's first steps, and DFT finished it. No distortion of lower symmetry was looked for, except any that an order of spins or orbitals brings, so the crystal may be unstable against one.", "The hull is built from a list of measured and predicted phases of these elements, in the same method. Most of those were relaxed by a learned potential and then loosely by DFT, which in a few left the potential's cell as it was.", "A label such as O1 counts that element's sites, in the structure's order.", "The formation energy is relative to bcc Rb, black P (measured enthalpies usually start from red P or else from white P, which lies higher) and O₂ molecules.", "The gap in r²SCAN is typically 20 to 30% too narrow, by our tests."], "caution": "Some of these results are doubtful; see the notes after them.", "values": {"formation_energy_eV_per_atom": -2.38, "energy_above_hull_meV_per_atom": 67, "cohesive_energy_eV_per_atom": 4.91, "band_gap_eV": 5.27, "gap_is_direct": true, "least_direct_gap_eV": 5.27, "density_g_per_cm3": 2.91, "volume_Å3_per_atom": 18.74, "magnetic_order": "none", "dimensions_of_bonding": 3, "is_polar": false, "nearest_neighbours_Å": {"P–O": 1.49, "Rb–O": 2.96}, "neighbours": {"Rb": "6 O (4 at 2.96 and 2 at 3.00 Å)", "P": "4 O (2 at 1.49 and 2 at 1.59 Å)", "O1": "2 P at 1.59 Å (180° apart)", "O2": "1 P at 1.49 Å and 3 Rb (2 at 2.96 and 1 at 3.00 Å)"}, "lowest_mixture_of_other_formulas": [{"formula": "Rb5P3O10", "space_group": "C2/c", "share_of_atoms": 0.6, "formation_energy_eV_per_atom": -2.433, "structure_is_by_analogy": true}, {"formula": "RbP3O8", "space_group": "P-3", "share_of_atoms": 0.4, "formation_energy_eV_per_atom": -2.255, "structure_is_from": "OQMD"}], "energy_above_that_mixture_meV_per_atom": -18}, "measured": ["Measured on RbPO3 (P21/c): formation enthalpy -1237 kJ/mol (298.15 K, National Bureau of Standards evaluation of decomposition pressures).", "Measured on RbPO3 (P21/c): formation enthalpy -2.565 eV/atom (298.15 K, National Bureau of Standards evaluation of decomposition pressures).", "Measured on RbPO3 (P21/c): volume 16.50 Å³/atom (diffraction)."], "structure": {"cell": {"a": 5.969, "b": 12.996, "c": 4.83}, "sites": [["Rb", "4c", 0, 0.3459, 0.25], ["P", "4c", 0, 0.0792, 0.25], ["O", "4a", 0, 0, 0], ["O", "8g", 0.215, 0.1372, 0.25]], "relaxed_in": "r²SCAN", "before_relaxation": {"source": "a calculated one from the Materials Project", "space_group": "Cmcm", "cell": {"a": 6.074, "b": 13.382, "c": 4.863}, "sites": [["Rb", "4c", 0, 0.3439, 0.25], ["P", "4c", 0, 0.0776, 0.25], ["O", "4a", 0, 0, 0], ["O", "8g", 0.2133, 0.1344, 0.25]]}}, "notes_on_the_results": {"notes": ["Through its 4 O, P shares corners with 2 P (P–O–P 180°). That count leaves out Rb.", "The crystal lies 67 meV per atom above another structure of this formula, a measured one (COD 2310557) in space group P2_1/c. That structure has a formation energy of −2.446 eV per atom and 16.6 Å³ per atom, and is listed with 20 atoms in its primitive cell. On its own mesh of k-points, that structure's gap is 6.1 eV in r²SCAN.", "No moments survive from a start with parallel spins.", "The band gap is direct, at Γ."]}, "run_times": {"relaxation_and_ground_state": ["r²SCAN single point, 2 runs (10 atoms): 10 s (48 k-points, spin-polarised) and 12 s (216 k-points) on 4 vCPUs (AMD EPYC).", "r²SCAN relaxation (10 atoms, 48 k-points, 6 steps): 13 s on 4 vCPUs (AMD EPYC).", "r²SCAN single point with band energies, 2 runs (10 atoms, 48 k-points): 8 s (bands at 4 k-points) and 10 s (bands at 83 k-points) on 4 vCPUs (AMD EPYC).", "Together these used 3.5 vCPU-minutes."]}}